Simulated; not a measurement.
{"formula": "Si3N4", "space_group": "P6_3/m", "property": "phonon-limited carrier mobility", "of": {"carriers": "electrons"}, "method": {"name": "Iterated Boltzmann equation with all phonons and electron–phonon matrix elements in PBEsol at the structure given, dipoles and quadrupoles included, on bands that our own script fitted to HSE06's, without spin–orbit coupling", "program": "ABINIT 10.8.3, and our DFT code for HSE06's bands", "known_error": "It leaves out defects, dopants and two-phonon scattering, and in our tests on ten mobilities it gave 0.7 to 3.2 times the measured value, and typically 1.7 times."}, "notes": ["The conductivity mass is the harmonic mean over three axes.", "Values without an axis are means over directions.", "The acoustic phonons' share is that of the resistivity's mean over directions, on the coarser mesh of wavevectors.", "The remaining notes are on the crystal's structure and ground state.", "The gap in r²SCAN is typically 20 to 30% too narrow, by our tests."], "caution": "Some of these results are doubtful; see the notes after them.", "structure": {"cell": {"a": 7.606, "c": 2.906}, "sites": [["Si", "6h", 0.1754, 0.406, 0.25], ["N", "2c", "1/3", "2/3", 0.25], ["N", "6h", 0.3303, 0.2991, 0.25]], "relaxed_in": "r²SCAN", "starting_structure": "a measured one from the Crystallography Open Database"}, "values": {"drift_mobility_300K_cm2_per_V_s": 210, "drift_mobility_by_axis_300K_cm2_per_V_s": {"a": 110, "c": 420}, "weighted_mobility_300K_cm2_per_V_s": 130, "diffusion_coefficient_300K_cm2_per_s": 5.4, "momentum_relaxation_time_300K_fs": 59, "acoustic_branches_share_of_resistance_to_nearest_5_percent": 30, "conductivity_mass_300K_in_electron_masses": 0.49, "conductivity_mass_by_axis_300K_in_electron_masses": {"a": 1.4, "c": 0.21}, "density_of_states_mass_of_all_valleys_300K_in_electron_masses": 0.73, "effective_density_of_states_300K_1e19_per_cm3": 1.6, "modelled_seebeck_coefficient_at_1e18_per_cm3_300K_microvolt_per_K": -400, "modelled_highest_power_factor_300K_microwatt_per_cm_K2": 13, "electronic_permittivity": 3.8, "static_permittivity": 7.7, "highest_phonon_energy_meV": 143}, "ground_state": {"method": "r²SCAN", "program": "our DFT code", "energy_above_hull_meV_per_atom": 0, "magnetic_order": "none"}, "notes_on_the_results": {"notes": ["The electrons lie in one valley at Γ. The band's next minimum is 0.27 eV further from the gap, in two valleys near k = (0, 0, 0.44) in the cell's reciprocal vectors. The valleys' places and number are PBEsol's.", "The permittivities are PBEsol's, with its gap widened by 1.57 eV, as much as HSE06 widens it between PBEsol's edges. 1/ε∞ − 1/ε₀, together with the polar phonons' energy, sets how strongly those of long wavelength scatter. At shorter wavelengths the scattering keeps more of PBEsol's own screening.", "The Seebeck coefficient and the power factor are from a model with these carriers alone, in which the conductivity is a power of the energy, fitted to the Boltzmann equation's solution. The power factor is the highest within the doping that the model covers, at about 2 × 10¹⁹ per cm³. The model leaves out scattering by dopants, screening by their carriers, and phonon drag. In our tests on 19 samples of seven crystals, within the doping that it covers, it gave 0.3 to 1.4 times the measured Seebeck coefficients, and typically 0.8 times. It gave 1.2 to 6 times four measured power factors. Whether a crystal with so wide a gap can be doped that far isn't calculated. With a third as many wavevectors the power factor is 9% higher.", "With PBEsol's own bands (conductivity mass 0.51 mₑ) and electronic permittivity (4.3), the mobility would be about the same. With a third as many wavevectors for the carriers, the mobility is 4% higher. That is for the mean. The coarser mesh gives 120 in the basal plane and 440 along c."]}, "run_times": {"this_property": ["ABINIT, PBEsol search for band valleys with its ground state (14 atoms): 9.1 min on 32 vCPUs (AMD EPYC).", "ABINIT, PBEsol DFPT electron–phonon coupling with its ground state and iterative Boltzmann mobilities (14 atoms, 24-point q-mesh, k-meshes up to 16×16×92 near the band edge): 2.3 h on 60 vCPUs (AMD EPYC)."]}}